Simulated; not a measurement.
{"formula": "CsSrAsS4", "space_group": "P2_1/m", "property": "refractive index and optical absorption", "method": {"name": "r²SCAN+rVV10 by independent particles, moved to HSE06's gap, without excitons, local fields, phonons or spin–orbit coupling", "program": "dft", "known_error": "In our tests on 54 crystals with direct gaps over 1.2 eV, it missed the refractive index measured below the gap by 3% on average, while Abbe numbers were about a quarter too high, and absorption near the edge was often only half the measured."}, "notes": ["The onsets share the error of HSE06's gap. In our tests on 150 semiconductors to which it gave 1 to 4 eV, HSE06 missed the measured gap by 0.3 eV on average, and was up to about 1 eV too narrow in ionic ones.", "Coordinates of k are in the reciprocal axes of the conventional cell.", "The remaining notes are on the crystal's structure and ground state.", "The gap in r²SCAN+rVV10 is typically 20 to 30% too narrow, by our tests."], "values": {"refractive_index_at_long_wavelengths": 2.07, "electronic_permittivity": 4.27, "refractive_index_at_589_nm": 2.14, "refractive_index_at_589_nm_by_polarisation": {"at 47° from c": 2.1, "along b": 2.16, "at 28° from a": 2.17}, "birefringence_at_long_wavelengths": 0.057, "birefringence_at_589_nm": 0.071, "abbe_number": 18, "onset_of_direct_absorption_at_1_per_μm_eV": 3.4, "onset_above_band_gap_eV": 0.23, "onset_of_direct_absorption_at_10_per_μm_eV": 4.05, "direct_absorption_at_589_nm_per_μm": 0, "efficiency_of_an_ideal_solar_cell_0.5_μm_thick_by_direct_absorption_percent": 1.8}, "structure": {"cell": {"a": 6.689, "b": 6.866, "c": 9.415, "beta": 108.91}, "sites": [["Cs", "2e", 0.2138, 0.25, 0.4286], ["Sr", "2e", 0.2679, 0.25, 0.9546], ["As", "2e", 0.6951, 0.25, 0.816], ["S", "2e", 0.8814, 0.25, 0.0529], ["S", "2e", 0.8909, 0.25, 0.6736], ["S", "4f", 0.5115, 0.4981, 0.2242]], "relaxed_in": "r²SCAN+rVV10", "starting_structure": "a calculated one from the Alexandria database"}, "ground_state": {"method": "r²SCAN+rVV10", "program": "dft", "energy_above_hull_meV_per_atom": 0, "magnetic_order": "none"}, "notes_on_the_results": {"notes": ["Every transition is moved up by 0.79 eV, which makes the least direct gap 3.17 eV, as in HSE06. That is also its band gap.", "The transition across r²SCAN+rVV10's least direct gap, at the zone-boundary point k = (0.5, 0, 0), is weak: its Kane energy 2|p|²/m is 0.06 eV, as a mean over polarisations. The first transition at that point whose mean Kane energy is 1 eV or more lies 2.30 eV higher.", "Some polarisation reaches 1 per μm at 3.35 eV, and at 3.70 eV all of them do, a spread of 0.35 eV. The first polarisation lies along b and the last at 36° from a, 90° apart.", "Up to 10 eV, the mean ε₂, smoothed by 0.1 eV, has peaks of 2.0 at 4.5 eV, 9.3 at 7.8 eV and 5.7 at 9.3 eV.", "Sunlight (AM1.5G) offers 1.1 mA/cm² above the band gap of 3.17 eV, of which a film 500 nm thick on a mirror, with no reflection at its front, absorbs 0.7. With only the radiative loss of a perfect absorber with that gap, a film's efficiency would be 1.8%."]}, "run_times": {"this_property": ["HSE06 single point with band energies (14 atoms, 24 k-points, bands at 4 k-points): 15 s on 16 vCPUs (AMD EPYC).", "r²SCAN+rVV10 single point with independent-particle optics (14 atoms, 48 k-points, 24-point k-mesh for the optics, 141 bands, k·p interpolation between the k-points): 78 s on 4 vCPUs (Intel Xeon).", "r²SCAN+rVV10 single point with independent-particle optics (14 atoms, 48 k-points, 1 k-point for the optics, 37 empty bands): 38 s on 4 vCPUs (AMD EPYC).", "Together these used 12 vCPU-minutes."]}}